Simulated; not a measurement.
{"formula": "TlLa(SeO3)2", "space_group": "C2/c", "property": "band gap", "method": {"name": "HSE06, without phonons or spin–orbit coupling, but for the values that name the coupling", "program": "dft", "known_error": "In our tests on crystals other than halides to which it gave 4 to 6 eV, HSE06 missed 14 measured band gaps by 0.4 eV on average, nearly always too narrow, and 28 edges of absorption by as much, either way."}, "notes": ["HSE06's band edges were sought on its k-mesh, at points where the ground state's bands lie at or near their edges, and where its own levels pointed to a narrower gap. So a place that symmetry doesn't fix is usually taken from those bands, and is only rough.", "The change that spin–orbit coupling makes to the gap is from HSE06 made self-consistent with it.", "Coordinates of k are in the reciprocal axes of the conventional cell."], "structure": {"cell": {"a": 8.665, "b": 10.941, "c": 7.784, "beta": 106.44}, "sites": [["Tl", "4e", 0, 0.1624, 0.25], ["La", "4e", 0, 0.562, 0.25], ["Se", "8f", 0.2044, 0.1221, 0.8035], ["O", "8f", 0.0939, 0.3862, 0.074], ["O", "8f", 0.1857, 0.2687, 0.7326], ["O", "8f", 0.2232, 0.0403, 0.6264]], "relaxed_in": "r²SCAN", "starting_structure": "a calculated one from the Alexandria database"}, "values": {"band_gap_eV": 4.92, "gap_type": "indirect, but nearly direct", "valence_top_at": "near k = (0.33, 0, 0)", "conduction_bottom_at": "near k = (0.34, 0, −0.26)", "least_direct_gap_eV": 4.93, "least_direct_gap_at": "near k = (0.34, 0, −0.26)", "band_gap_with_spin_orbit_eV": 4.81, "least_direct_gap_with_spin_orbit_eV": 4.83}, "ground_state": {"method": "r²SCAN", "program": "dft", "energy_above_hull_meV_per_atom": 15, "band_gap_eV": 4.1, "band_gap_with_spin_orbit_eV": 4.01, "magnetic_order": "none"}, "notes_on_the_results": {"notes": ["At their nearest, the two edges' k-points lie 0.22 Å⁻¹ apart."]}, "run_times": {"this_property": ["HSE06 single point with band energies, 2 runs (20 atoms): 10 s (12 k-points, bands at 3 k-points) and 17 s (18 k-points, bands at 8 k-points) on 16 vCPUs (AMD EPYC).", "HSE06+SOC single point with band energies (20 atoms, 12 k-points, bands at 3 k-points): 81 s on 32 vCPUs (Intel Xeon).", "Together these used 50 vCPU-minutes."]}}